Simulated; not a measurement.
{"formula": "Ge", "space_group": "Fd-3m", "property": "a dopant's or impurity's charge states, levels and formation energy", "of": {"defect": "Hf on Ge's site"}, "series": ["Guests on Ge's site in Ge (Fd-3m)", "Hf on Ge's site in different crystals"], "results": {"r²SCAN": {"method": {"name": "r²SCAN supercell at one k-point, searched from several starting structures in PBEsol, with more supplied afterwards, corrected for its size, and set against HSE06's band edges, with the energies of the states that are stable or nearly so from a larger supercell of 128 atoms", "program": "VASP 6.6.1 for the supercells and the alignment of the band edges, and our DFT code for the host's permittivities, gap in HSE06 and competing phases, with our own scripts for the search, the relaxations and the size correction", "known_error": "As it's run here, against 33 measured levels of 4d and 5d metals on a site (21 in Si or Ge), this method was 0.18 eV off on average, or 14% of the gap (35% at worst), and mostly too high, where guessing mid-gap is 26% off. Any that it didn't find in the gap (5) count as at its edge. That passed our mark. For impurities of all sorts it missed our pass mark in Ge, since it lacked over a fifth of the levels and it often mistook the change from one guest to another: 29 levels were 24% of the gap off on average, and mostly too high. The tests of the method as it's run here weren't blind: the calculation, and our rules for which values count, were refined after results on those cases had been seen, though nothing was fitted to them. Formation energies were checked only for 8 interstitial 3d metals in Si, and were 0.43 eV (16%) from measured ones on average, and mostly too low.", "formation_energies": "They are VASP's, all lowered by 0.04 eV, which is our DFT code's difference from it on single points at a charge of 0, each with its own elements. That is because VASP's PAW files here are lighter."}, "values": {"host_band_gap_in_HSE06_eV": 0.76, "stable_charges": [0], "further_charges_may_be_stable": true, "transition_levels": [], "formation_energy_with_fermi_level_at_valence_band_top_eV": {"+2": 3.67, "0": 3.18, "-1": 4.19, "-2": 5.16, "-3": 6.21}, "formation_energy_with_fermi_level_in_mid_gap_eV": 3.18, "growth_for_these_energies": {"favours_the_defect": "most", "chemical_potentials_from_elements_at_0_K_eV": {"Hf": -1.44, "Ge": 0.0}, "in_equilibrium_with": ["solid HfGe₂ from the Materials Project"]}}, "bader_charges": {"method": "Bader's partition of r²SCAN's density in our DFT code, on VASP's structures and spins, in units of e. They are usually much smaller than formal charges.", "by_the_cell's_charge": {"0": {"guest": 1.57, "atom_that_it_replaces": 0.0, "nearest_neighbours": [{"element": "Ge", "count": 4, "mean_charge": -0.43, "in_the_perfect_crystal": 0.0}]}}}, "second_code": {"method": "Our DFT code repeated the stable states in r²SCAN as single points on VASP's structures and spins, with its own PAW files and its own energies of the elements. It then searched each for a lower electronic state, with the spin free and the atoms held. The structures, the band edges, any change in a larger supercell and any hydrogen-like estimate are taken from the first calculation, so those aren't checked.", "formation_energy_from_the_elements_in_mid_gap": {"VASP_eV": 1.78, "dft_eV": 1.75, "difference_as_percent": -2.1}, "search_by_charge": {"0": "It found no state more than 0.05 eV lower."}}}, "HSE06": {"method": {"name": "HSE06 supercell at one k-point, with the atoms relaxed from where r²SCAN left them after a search in PBEsol, and from the structures that were supplied afterwards, and corrected for its size, with r²SCAN's changes of energy in a larger supercell of 128 atoms", "program": "Our DFT code, after the semilocal runs in VASP 6.6.1, with our own scripts for the search, the relaxations and the size correction", "known_error": "As it's run here, against 33 measured levels of 4d and 5d metals on a site (21 in Si or Ge), this method was 0.12 eV off on average, or 10% of the gap (32% at worst), and mostly too high, where guessing mid-gap is 26% off. Any that it didn't find in the gap (6) count as at its edge. That passed our mark. For impurities of all sorts it missed our pass mark in Ge, since it lacked over a fifth of the levels and it often mistook the change from one guest to another: 30 levels were 24% of the gap off on average, and mostly too high. The tests of the method as it's run here weren't blind: the calculation, and our rules for which values count, were refined after results on those cases had been seen, though nothing was fitted to them."}, "values": {"host_band_gap_eV": 0.76, "stable_charges": [0], "further_charges_may_be_stable": true, "transition_levels": []}}, "DD-RSH-CAM": {"method": {"name": "DD-RSH-CAM supercell at one k-point, with the atoms relaxed from where r²SCAN left them after a search in PBEsol, and from the structures that were supplied afterwards, and corrected for its size, with r²SCAN's changes of energy in a larger supercell of 128 atoms", "program": "Our DFT code, after the semilocal runs in VASP 6.6.1, with our own scripts for the search, the relaxations and the size correction", "known_error": "As it's run here, against 31 measured levels of 4d and 5d metals on a site (21 in Si or Ge), this method was 0.17 eV off on average, or 13% of the gap (32% at worst), and mostly too high, where guessing mid-gap is 25% off. Any that it didn't find in the gap (6) count as at its edge. That passed our mark. It gave no value for 2 more. For impurities of all sorts it missed our pass mark in Ge, since it lacked over a fifth of the levels and it often mistook the change from one guest to another: 30 levels were 23% of the gap off on average, and mostly too high. The tests of the method as it's run here weren't blind: the calculation, and our rules for which values count, were refined after results on those cases had been seen, though nothing was fitted to them."}, "values": {"host_band_gap_eV": 0.71, "stable_charges": [0, -1], "further_charges_may_be_stable": true, "transition_levels": [{"charges": "0/-1", "above_valence_band_eV": 0.65, "below_conduction_band_eV": 0.06}]}}}, "formation_energy_from_the_elements_in_mid_gap": {"about": "The guest comes from its element at 0 K, and any atom that it replaces returns to its own, so no compound limits their chemical potentials. The Fermi level is in the middle of HSE06's gap, and each method has its own lowest charge there. The elements have r²SCAN's structures and magnetic orders in each method, but for weak moments and moves worth under 0.05 eV, and any change that r²SCAN found in a larger supercell is added in each, unless the notes on HSE06 say otherwise. Unless it's noted otherwise, the r²SCAN and rev-vdW-DF2 values are VASP's, shifted by our DFT code's difference from it on single points in r²SCAN. The HSE06 value comes from the same code and supercells as its levels, with no dispersion forces. The rev-vdW-DF2 value comes from single points in VASP on r²SCAN's structures and spins, at each charge within 0.5 eV of the lowest in r²SCAN. HSE06's and rev-vdW-DF2's formation energies haven't been checked against measurements. HSE06's value rests on elemental Hf, and a hybrid is poorly suited to a metal with partly filled d bands.", "r²SCAN": {"program": "VASP, shifted towards our DFT code", "charge": 0, "energy_eV": 1.75}, "HSE06": {"program": "our DFT code", "charge": 0, "energy_eV": 1.96, "by_charge_with_fermi_level_at_valence_band_top_eV": {"0": 1.96}}, "rev-vdW-DF2": {"program": "VASP, shifted towards our DFT code", "charge": 0, "energy_eV": 2.0}, "agreement": {"on_the_sign": "they agree", "spread_eV": 0.25, "spread_as_percent_of_the_mean_size": 13}}, "explaining_quantities": {"about": "These are for the first supercell, and the charges that came out stable, except those whose energy is only an estimate. Each functional relaxes from the last one's structure, and stops once it's predicted to gain under 8 meV more (16 in r²SCAN, after its first step), so distances may be a few hundredths of an Å off its own minimum, or still the last one's. One k-point can split bonds that should be equal, by as much as 6% for a soft centre in a narrow gap, and so a splitting of that size doesn't show a real distortion. A guest's move off its site may be false too. Orbitals are Kohn–Sham ones at the supercell's one k-point, which misses the band edges, and count from that functional's own valence-band top with no correction for the cell's charge, so they aren't transition levels. The nearest atoms needn't all be bonded.", "host_band_edges_on_r²SCAN's_structure_with_the_mean_potentials_aligned": {"r²SCAN": {"valence_band_top_eV": 0.0, "conduction_band_bottom_eV": 0.39}, "HSE06": {"valence_band_top_eV": -0.14, "conduction_band_bottom_eV": 0.62}}, "host_static_permittivity_in_r²SCAN_principal_values": [17.6, 17.6, 17.6], "r²SCAN": {"moments_and_shares": "within VASP's atomic spheres", "nearest_atoms_of_the_replaced_atom_Å": {"Ge": [2.45, 2.45, 2.46, 2.46]}, "by_charge": {"0": {"nearest_atoms_Å": {"Ge": [2.58, 2.58, 2.61, 2.62]}, "largest_move_of_a_host_atom_Å": 0.23, "the_cell's_moment_μB": 0, "highest_filled_orbital": {"eV": -0.27, "percent_on_the_guest": 11}, "lowest_empty_orbital": {"eV": 0.89, "percent_on_the_guest": 58}}}}, "HSE06": {"moments_and_shares": "Hirshfeld's and Voronoi's, in our DFT code", "nearest_atoms_of_the_replaced_atom_Å": {"Ge": [2.45, 2.45, 2.46, 2.46]}, "by_charge": {"0": {"nearest_atoms_Å": {"Ge": [2.59, 2.59, 2.62, 2.63]}, "largest_move_of_a_host_atom_Å": 0.24, "the_cell's_moment_μB": 0, "highest_filled_orbital": {"eV": -0.34, "percent_on_the_guest": 8}, "lowest_empty_orbital": {"eV": 1.29, "percent_on_the_guest": 35}}}}, "DD-RSH-CAM": {"moments_and_shares": "Hirshfeld's and Voronoi's, in our DFT code", "nearest_atoms_of_the_replaced_atom_Å": {"Ge": [2.45, 2.45, 2.46, 2.46]}, "by_charge": {"0": {"nearest_atoms_Å": {"Ge": [2.64, 2.64, 2.67, 2.72, 2.72, 2.77, 3.02, 3.07, 3.08]}, "guest_off_its_site_Å": 2.09, "largest_move_of_a_host_atom_Å": 0.59, "the_cell's_moment_μB": 0, "highest_filled_orbital": {"eV": -0.21, "percent_on_the_guest": 5}, "lowest_empty_orbital": {"eV": 0.81, "percent_on_the_guest": 22}}, "-1": {"nearest_atoms_Å": {"Ge": [2.64, 2.64, 2.67, 2.71, 2.71, 2.72, 2.95, 3.02, 3.03]}, "guest_off_its_site_Å": 2.18, "largest_move_of_a_host_atom_Å": 0.62, "the_cell's_moment_μB": 1, "moment_on_the_guest_μB": 0.31, "highest_filled_orbital": {"eV": 0.34, "percent_on_the_guest": 22}, "lowest_empty_orbital": {"eV": 0.92, "percent_on_the_guest": 16}}}}}, "structure": {"host": {"relaxed_in": "r²SCAN", "relaxed_by": "our DFT code", "origin_choice": 2, "cell": {"a": 5.676}, "sites": [["Ge", "8a", 0.125, 0.125, 0.125]], "starting_structure": "a measured one from the Crystallography Open Database"}, "defect_in_r²SCAN": {"supercell_vectors_Å": [[8.515, -8.515, 0.0], [8.515, 0.0, 8.515], [0.0, -8.515, 8.515]], "the_16_nearest_atoms_from_the_guest_by_charge_Å": {"0": [["Ge", -1.52, 1.59, 1.35], ["Ge", 1.59, -1.52, 1.35], ["Ge", -1.41, -1.41, -1.68], ["Ge", 1.44, 1.44, -1.65], ["Ge", 0.03, -2.84, 2.69], ["Ge", -2.85, 0.03, 2.69], ["Ge", 2.9, 0.03, 2.69], ["Ge", 0.04, 2.9, 2.69], ["Ge", -2.82, -2.82, -0.23], ["Ge", 2.89, -2.84, -0.21], ["Ge", 2.87, 2.87, -0.23], ["Ge", -2.84, 2.89, -0.21], ["Ge", -2.82, 0.03, -3.03], ["Ge", 0.03, -2.83, -3.03], ["Ge", 2.87, 0.04, -3.02], ["Ge", 0.03, 2.87, -3.02]]}}}, "notes": {"on all the methods": ["Charges from +2 to −4 were calculated, in a supercell of 54 atoms whose images lie 12.0 Å apart. There, at one mean-value k-point, away from Γ, VASP relaxed 63 defect structures with PBEsol, and then, with r²SCAN, the best at each charge that the defect held. A relaxation stops, often at its first step in the second functional, once it is predicted to gain under 4 meV more in the first or 8 meV in the second (16 after its first step), and that gain is counted. One that runs out of steps may have up to 50 meV left. The size correction (after Kumagai and Oba) uses a static permittivity of 17.6. Across a direct gap of only 0.35 eV that permittivity may be too large, and so the correction too small. Of the structures in PBEsol, 28 began from random distortions, at charges of 0, −1 and −2. Where PBEsol left other forms near the best there, the lowest few were relaxed in r²SCAN too. Next, six in PBEsol began from the best structure of a nearby charge. Of the forms from PBEsol, the best with the guest on its site was also relaxed in r²SCAN, however high it lay, at −1 and −2. That stage found no clearly lower state that is counted. Since the first supercell's size can decide between close structures, one more of them, at a charge of −1, was relaxed in r²SCAN in a larger one too. No clearly lower state came of that. After all that, one more structure was supplied, since other runs of ours suggested a lower state or a further stable charge. At 0 there was one with the guest on its site, and its four neighbours moved outwards. That one was relaxed in r²SCAN in the first supercell and, if it was sound there, in the larger one, which decides. That lowered r²SCAN's own state by 0.26 eV at 0. No such find was supplied at other charges, whose changes in the larger supercell stay as they were.", "Only the nearest neighbours are listed, so longer bonds may be left out.", "Every value leaves out spin–orbit coupling, which in r²SCAN narrows the host's gap by 0.09 eV (26%). It is strong in the 5d shell of Hf, so any level or spin that involves that shell is less sure.", "The host was relaxed with its symmetry kept. On a coarser k-mesh that both codes took, VASP's gap with the supercell's PAW files differs from our DFT code's in HSE06 by −0.033 eV (−4.3%), and in DD-RSH-CAM by −0.028 eV (−4.0%).", "DD-RSH-CAM's share of exact exchange comes from the electronic permittivity in r²SCAN, and wasn't made self-consistent. Fitted to the screening in the random-phase approximation on r²SCAN's bands, its inverse range is 1.20 Å⁻¹.", "On r²SCAN's lattice Ge's conduction-band bottom lies at Γ in r²SCAN, and in HSE06 the valleys at Γ and L are level to within 0.01 eV. A shallow donor's estimate takes the mass at Γ, which is much lighter, so it is too shallow.", "The search can still miss a lower structure. In 91 settled defects of a random sample, twelve further random starting structures at each charge that they held lowered the least energy at some Fermi level by over 0.1 eV in 11, in r²SCAN's first supercell. The median of those falls was 0.4 eV (17% of the gap), and the largest 1.9 eV. Counting unstable charges too, 27 of 424 states fell by over 0.1 eV. This record's values include no such further random structures.", "These energies rest on one k-point, even in the larger supercell. ", "To scale any error here, 0.1 eV is 13% of this crystal's gap in HSE06. The tests and other runs of ours that the methods' notes cite mostly used earlier builds of the programs."], "on r²SCAN": ["Aligned by the mean electrostatic potential, HSE06's valence-band top lies 0.14 eV below r²SCAN's, and its conduction-band bottom 0.23 eV above r²SCAN's, whose gap is 0.39 eV with the supercell's settings. Unless it is said below, a deep level stays put while those edges move, so its depth changes by that edge's shift.", "With r²SCAN, VASP also relaxed the states that are stable or nearly so in a larger supercell, of 128 atoms whose images lie 16.1 Å apart, and corrected them likewise. That changed their energies by −0.16 eV at +2, +0.01 eV at 0, +0.21 eV at −1, +0.15 eV at −2 and +0.06 eV at −3. Relaxations with four k-points were also run there, but one of them didn't finish, moved the far atoms too or let a carrier into a band, so these energies are the one k-point's. The results include those changes, while the structures are the first cell's. Any other charge takes the change of the nearest one that was repeated. Counting from the valence-band top, the first cell alone gave no level in the gap.", "The defect is neutral at every Fermi level, with no level in the gap. No positive state was found to be stable in the gap (though the crossing (+2/0) lies only 0.24 eV inside the valence band). No negative state was found to be stable in the gap (though the crossing (0/−1) lies only 0.24 eV inside the conduction band).", "At a charge of 0, it has 4 Ge at 2.58 to 2.62 Å, where Ge had 4 Ge at 2.46 Å.", "At a charge of −2 it or the atoms near it can rearrange, but the best such structure that was found misses being stable by 0.46 eV where it comes nearest: it has 9 Ge at 2.55 to 3.03 Å, where Ge had 4 Ge at 2.46 Å (of which 1 Ge is now 4.08 Å away), and lies 2.2 Å off the site.", "Where Hf has a partly filled d or f shell, its levels are less sure, since r²SCAN misplaces such a shell.", "With the Fermi level at the valence-band top, the formation energy is 7.45 eV at a charge of −4. By these runs that charge is never stable, and in a larger cell the defect may not keep it.", "At a charge of +2, where it isn't stable, the last carriers may be the band's own, which only so small a cell holds near the defect.", "The chemical potentials rest on energies at 0 K in r²SCAN, by our DFT code, of the elements, the host and any competing phases, each relaxed within its symmetry and searched for lower magnetic states in small cells. Those phases were picked from lists of known and predicted crystals by earlier calculations and learned potentials' estimates, so one may have been missed. Unmeasured cells that seem to be only the host with a little of the guest weren't counted."], "on HSE06": ["Our DFT code then relaxed the perfect cell and eight of the defect's structures in HSE06, on the same lattice. The perfect cell's atoms hardly moved. The valence-band top is the perfect cell's highest level, moved by HSE06's step from its k-point to the true top, and the gap of 0.8 eV is HSE06's by our DFT code.", "At each structure's end our DFT code searched for a lower electronic state, with the net spin free. The atoms were held in that search, so it can miss a state that is lower only once they have moved. For the states that count it found none more than 0.03 eV lower.", "Last, this hybrid relaxed the defect straight from each supplied structure. At 0 that gave the state that counts, whose gain on relaxing is from there.", "With r²SCAN, VASP also relaxed the states that are stable or nearly so in a larger supercell, of 128 atoms whose images lie 16.1 Å apart, and corrected them likewise. That changed their energies by −0.16 eV at +2, +0.01 eV at 0, +0.21 eV at −1, +0.15 eV at −2 and +0.06 eV at −3. Relaxations with four k-points were also run there, but one of them didn't finish, moved the far atoms too or let a carrier into a band, so these energies are the one k-point's. HSE06 wasn't run in that cell, and its energies at those charges are given the same changes. Any other charge takes the change of the nearest one that was repeated.", "The defect is neutral at every Fermi level, with no level found in the gap. No positive state was found to be stable in the gap (though the crossing (+2/0) lies only 0.15 eV inside the valence band). No negative state was found to be stable in the gap (though the crossing (0/−1) lies only 0.19 eV inside the conduction band).", "Counting from the valence-band top, the study from r²SCAN's energies, in the same gap, has no level in the gap.", "At a charge of 0, it has 4 Ge at 2.59 to 2.63 Å, where Ge had 4 Ge at 2.46 Å.", "At a charge of +2 it can rearrange, but the best such structure that was found misses being stable by 0.30 eV where it comes nearest: it has 4 Ge at 2.63 to 2.75 Å, where Ge had 4 Ge at 2.46 Å, and lies 0.9 Å off the site.", "The defect's own relaxation in HSE06 gained 0.07 eV at +2, 0.10 eV at 0, 0.01 eV at −1, 0.01 eV at −2, 0.02 eV at −3 and 0.01 eV at −4.", "Where Hf has a partly filled d or f shell, its levels are less sure, since its starting structures and spins come mostly from semilocal functionals, and a hybrid too can misplace such a shell."], "on DD-RSH-CAM": ["Our DFT code then relaxed the perfect cell and eight of the defect's structures in DD-RSH-CAM, on the same lattice. The perfect cell's atoms hardly moved. The valence-band top is the perfect cell's highest level, moved by DD-RSH-CAM's step from its k-point to the true top, and the gap of 0.7 eV is DD-RSH-CAM's by our DFT code. DD-RSH-CAM's share of exact exchange falls from 100% at short range to 6% at long range, which is the inverse of the crystal's electronic permittivity, and is half way between at 0.4 Å.", "At each structure's end our DFT code searched for a lower electronic state, with the net spin free. The atoms were held in that search, so it can miss a state that is lower only once they have moved. For the states that count it found none more than 0.03 eV lower.", "Last, this hybrid relaxed the defect straight from each supplied structure. At 0 that gave no clearly lower state that is counted.", "With r²SCAN, VASP also relaxed the states that are stable or nearly so in a larger supercell, of 128 atoms whose images lie 16.1 Å apart, and corrected them likewise. That changed their energies by −0.16 eV at +2, +0.01 eV at 0, +0.21 eV at −1, +0.15 eV at −2 and +0.06 eV at −3. Relaxations with four k-points were also run there, but one of them didn't finish, moved the far atoms too or let a carrier into a band, so these energies are the one k-point's. DD-RSH-CAM wasn't run in that cell, and its energies at those charges are given the same changes. Any other charge takes the change of the nearest one that was repeated. But the hybrid's state takes +0.21 eV at 0 instead, which is r²SCAN's change for another of its structures or spins.", "As the Fermi level rises through the gap, the defect's charge goes from 0 to −1. (0/−1) lies 0.65 eV above the valence-band top and 0.06 eV below the conduction-band bottom. No positive state was found to be stable in the gap (though the crossing (+2/0) lies only 0.11 eV inside the valence band).", "Counting from the valence-band top, the study from r²SCAN's energies, in HSE06's gap of 0.8 eV, has no level in the gap.", "At a charge of 0, it has 9 Ge at 2.64 to 3.08 Å, where Ge had 4 Ge at 2.46 Å (of which 1 Ge is now 3.97 Å away), and lies 2.1 Å off the site. At a charge of −1, with one unpaired electron and 31% of the atoms' spin on one Hf, it has 9 Ge at 2.64 to 3.03 Å, where Ge had 4 Ge at 2.46 Å (of which 1 Ge is now 4.05 Å away), and lies 2.2 Å off the site.", "At a charge of +2 it can rearrange, but the best such structure that was found misses being stable by 0.22 eV where it comes nearest: it has 4 Ge at 2.63 to 2.77 Å, where Ge had 4 Ge at 2.46 Å, and lies 1.0 Å off the site.", "The defect's own relaxation in DD-RSH-CAM gained 0.09 eV at +2, 0.02 eV at 0, 0.02 eV at −1, 0.02 eV at −2, 0.02 eV at −3 and 0.02 eV at −4.", "Where Hf has a partly filled d or f shell, its levels are less sure, since its starting structures and spins come mostly from semilocal functionals, and a hybrid too can misplace such a shell.", "The level (0/−1) lies so near the conduction-band bottom that the charge −1 may not be stable.", "At a charge of 0 and −1 it has moved so far that it is really an interstitial beside a vacancy."]}, "run_times": ["HSE06 single point, with a search for lower states, in our DFT code (54 atoms): 136 s on 8 vCPUs (AMD EPYC).", "HSE06 relaxation, with a search for lower states, in our DFT code, 2 runs (54 atoms): 59 to 449 s each on 8 vCPUs (AMD EPYC).", "HSE06 band edges of the host in our DFT code (2 atoms): 6 s on 16 vCPUs (AMD EPYC).", "HSE06 relaxation, with a search for lower states, in our DFT code (54 atoms): 16 s on one H100.", "HSE06 relaxation, with a search for lower states, in our DFT code, 6 runs (54 atoms): 17 to 41 s each on one H200.", "DD-RSH-CAM single point, with a search for lower states, in our DFT code (54 atoms): 165 s on 8 vCPUs (AMD EPYC).", "DD-RSH-CAM relaxation, with a search for lower states, in our DFT code, 2 runs (54 atoms): 87 to 376 s each on 8 vCPUs (AMD EPYC).", "DD-RSH-CAM band edges of the host in our DFT code (2 atoms): 5 s on 16 vCPUs (AMD EPYC).", "DD-RSH-CAM relaxation, with a search for lower states, in our DFT code, 5 runs (54 atoms): 20 to 52 s each on one H200.", "DD-RSH-CAM relaxation, with a search for lower states, in our DFT code, 2 runs (54 atoms): 25 to 34 s each on one H100.", "HSE06 single point of a reference in our DFT code, 2 runs (2 atoms): 16 to 21 s each on 8 vCPUs (AMD EPYC).", "r²SCAN single point, with a search for lower states, in our DFT code, 2 runs (54 atoms): 27 to 64 s each on 8 vCPUs (AMD EPYC).", "r²SCAN single point of a reference in our DFT code, 2 runs (2 atoms): 4 to 5 s each on 8 vCPUs (AMD EPYC)."]}